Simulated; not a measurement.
{"formula": "LiGa(NH2)4", "space_group": "P2_1", "property": "Seebeck coefficient against doping and temperature", "of": {"carriers": "holes"}, "method": {"name": "Boltzmann equation at a constant relaxation time, on r²SCAN's bands with spin–orbit coupling and without rVV10", "program": "The DFT code and BoltzTraP2 26.3.1", "known_error": "In our only tests with gaps over 1 eV in r²SCAN, on three oxides and TiCoSb, whose gaps reach 2.2 eV, it fell short of all 14 measured coefficients, typically by a third."}, "notes": ["BoltzTraP2 interpolated the bands from 151 k-points that symmetry leaves distinct, and misses further points near the edges by about 1 meV.", "Each mass is that of one parabolic band with as many holes and the same conductivity or Seebeck coefficient.", "The values without an axis are for grains of all orientations side by side. In so low a symmetry the axes are the conductivity's principal ones, which are found anew at each doping and temperature.", "While one sign of carrier conducts, the coefficient depends on how the relaxation time changes with energy, and not on its length. The second set of values has scattering in proportion to the density of states, which in doped crystals missed measurements by more, nearly always falling short, and sometimes had the wrong sign.", "The highest power factor is sought among the dopings of 10¹⁷ to 10²¹ per cm³ that give the coefficient the carriers' own sign, and leave the Fermi level within 0.5 eV of the gap.", "Doping only moves the Fermi level in the static crystal's bands, which is crude at 10²¹ per cm³. Phonon drag and polarons are left out, and whether the crystal can be so doped or so heated isn't calculated.", "The remaining notes are on the crystal's structure and ground state.", "The gap in r²SCAN+rVV10 is typically 20 to 30% too narrow, by our tests."], "caution": "The crystal's structure or ground state is in some doubt; see the notes after the results.", "values": {"net_doping_per_cm3": [1e+18, 1e+19, 1e+20, 1e+21], "seebeck_coefficient_microvolt_per_K": {"300 K": [626, 429, 236, 80], "600 K": [715, 517, 320, 136], "900 K": [763, 565, 367, 174]}, "seebeck_coefficient_with_scattering_by_density_of_states_microvolt_per_K": {"300 K": [565, 368, 178, 28], "600 K": [654, 456, 260, 75], "900 K": [708, 509, 312, 118]}, "seebeck_coefficient_by_axis_microvolt_per_K": {"best conducting": {"300 K": [624, 426, 234, 81], "600 K": [713, 515, 318, 134], "900 K": [758, 560, 362, 167]}, "second": {"300 K": [625, 427, 234, 75], "600 K": [708, 510, 313, 126], "900 K": [757, 559, 361, 168]}, "third": {"300 K": [643, 446, 253, 87], "600 K": [735, 537, 341, 158], "900 K": [792, 594, 396, 206]}}, "conductivity_over_relaxation_time_1e18_per_ohm_m_s": {"300 K": [0.01, 0.1, 1.0, 7.8], "600 K": [0.0072, 0.072, 0.7, 5.6], "900 K": [0.0048, 0.048, 0.47, 4.0]}, "conductivity_over_relaxation_time_by_axis_1e18_per_ohm_m_s": {"best conducting": {"300 K": [0.019, 0.19, 1.8, 14], "600 K": [0.013, 0.13, 1.3, 10], "900 K": [0.0085, 0.085, 0.83, 7.0]}, "second": {"300 K": [0.0083, 0.083, 0.8, 6.0], "600 K": [0.0056, 0.055, 0.54, 4.2], "900 K": [0.0036, 0.036, 0.35, 2.9]}, "third": {"300 K": [0.0039, 0.039, 0.39, 3.5], "600 K": [0.0031, 0.031, 0.3, 2.6], "900 K": [0.0023, 0.023, 0.23, 2.0]}}, "fermi_level_below_the_valence_band_top_eV": {"300 K": [-0.13, -0.07, 0.0, 0.1], "600 K": [-0.32, -0.2, -0.08, 0.07], "900 K": [-0.54, -0.36, -0.18, 0.01]}, "conductivity_mass_in_electron_masses": {"300 K": [2.7, 2.7, 2.8, 3.6], "600 K": [3.9, 3.9, 4.0, 5.0], "900 K": [5.9, 5.9, 6.0, 7.1]}, "seebeck_mass_in_electron_masses": {"300 K": [2.8, 2.8, 2.8, 2.8], "600 K": [2.8, 2.8, 2.8, 2.7], "900 K": [2.7, 2.7, 2.7, 2.5]}, "highest_power_factor_over_relaxation_time_1e10_W_per_m_K2_s": {"300 K": 6.7, "600 K": 11, "900 K": 12}, "doping_at_that_power_factor_per_cm3": {"300 K": 3e+20, "600 K": 6e+20, "900 K": 8e+20}, "seebeck_coefficient_at_that_power_factor_microvolt_per_K": {"300 K": 156, "600 K": 179, "900 K": 193}, "gap_of_these_bands_eV": 3.59}, "structure": {"cell": {"a": 5.834, "b": 7.285, "c": 5.741, "beta": 103.85}, "sites": [["Li", "2a", 0.1173, 0, 0.3934], ["Ga", "2a", 0.3777, 0.2773, 0.65], ["N", "2a", 0.2382, 0.4879, 0.7594], ["N", "2a", 0.2409, 0.0613, 0.7626], ["N", "2a", 0.2459, 0.2539, 0.3113], ["N", "2a", 0.2841, 0.7793, 0.2825], ["H", "2a", 0.158, 0.0986, 0.8925], ["H", "2a", 0.113, 0.3463, 0.2558], ["H", "2a", 0.2484, 0.4864, 0.9386], ["H", "2a", 0.2206, 0.6612, 0.3386], ["H", "2a", 0.2147, 0.7814, 0.1019], ["H", "2a", 0.3191, 0.6066, 0.7314], ["H", "2a", 0.3726, -0.0228, 0.8502], ["H", "2a", 0.359, 0.2694, 0.2037]], "relaxed_in": "r²SCAN+rVV10", "starting_structure": "a calculated one from the Materials Project"}, "ground_state": {"method": "r²SCAN+rVV10", "program": "dft", "energy_above_hull_meV_per_atom": 6, "magnetic_order": "none"}, "notes_on_the_results": {"notes": ["The bands have a gap of 3.59 eV, against a gap of 3.59 eV without spin–orbit coupling.", "Within 0.3 eV of their top, the valence bands have maxima at Γ (one valley), at the zone-boundary point k = (0.5, 0, 0) (one valley, in one spin–orbit branch, 0.20 eV lower) and at the zone-boundary point k = (0, 0.5, 0) (one valley, in one spin–orbit branch, 0.27 eV lower). Here k is in the reciprocal axes of the conventional cell. Valleys with a barrier of under 15 meV between them count as one. Where the coupling parts the spins, a valley that is named for a point may lie beside it.", "The remaining notes are on the crystal's structure and ground state.", "The crystal lies 6 meV per atom above another structure of this formula, one from the Materials Project in space group P2_1/c."]}, "run_times": {"this_property": ["r²SCAN single point (28 atoms, 40 k-points): 11 s on 4 vCPUs (AMD EPYC).", "r²SCAN single point (28 atoms, 160 k-points): 8 s on 16 vCPUs (AMD EPYC).", "r²SCAN single point with band energies (28 atoms, 40 k-points, bands at 108 k-points): 12 s on 16 vCPUs (AMD EPYC).", "r²SCAN single point with band energies (28 atoms, 40 k-points, bands at 5 k-points): 11 s on 4 vCPUs (AMD EPYC).", "r²SCAN+SOC single point with band energies, 3 runs (28 atoms, 40 k-points): from 34 s (bands at 55 k-points) to 37 s (bands at 80 k-points) on 16 vCPUs (Intel Xeon), summing to 1.8 min.", "BoltzTraP2, band interpolation and Boltzmann transport (28 atoms, 14 bands, 151 irreducible k-points): 8 s on 4 vCPUs (AMD EPYC).", "BoltzTraP2, band interpolation and search for valleys (28 atoms, 14 bands, 151 irreducible k-points): 4 s on 4 vCPUs (AMD EPYC).", "Together these used 36 vCPU-minutes."]}}